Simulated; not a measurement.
{"formula": "Sc7BCl12", "space_group": "R3", "property": "band gap", "method": {"name": "HSE06, without phonons or spin–orbit coupling", "program": "dft", "known_error": "We have no test on such magnets, and in our tests on 44 magnetic insulators of 3d metals HSE06 missed the measured gap by 0.7 eV on average."}, "notes": ["Whether the gap is direct is judged in the zone of the magnetic cell, which is twice as large as the crystal's primitive cell and folds its bands.", "The remaining notes are on the crystal's structure and ground state.", "r²SCAN can choose the wrong magnetic order, or give one to a crystal that really has none."], "structure": {"cell": {"a": 13.091, "c": 8.915}, "sites": [["Sc", "3a", 0, 0, 0], ["Sc", "9b", 0.0445, 0.164, 0.3705], ["Sc", "9b", 0.1608, 0.1173, 0.6695], ["B", "3a", 0, 0, 0.5155], ["Cl", "9b", 0.0243, 0.5869, 0.1785], ["Cl", "9b", 0.0512, 0.1839, 0.8521], ["Cl", "9b", 0.1063, 0.3575, 0.1896], ["Cl", "9b", 0.1734, 0.1251, 0.1809]], "relaxed_in": "r²SCAN", "starting_structure": "a measured one from the Crystallography Open Database"}, "values": {"band_gap_eV": 0.93, "gap_type": "indirect", "least_direct_gap_eV": 0.98, "sizes_of_the_largest_moments_within_atomic_spheres_μB": {"Sc": 0.45, "B": 0.12}}, "ground_state": {"method": "r²SCAN", "program": "dft", "energy_above_hull_meV_per_atom": 0, "band_gap_eV": 0.31, "magnetic_order": "antiferromagnetic"}, "notes_on_the_results": {"notes": ["The remaining notes are on the crystal's structure and ground state.", "The crystal's relaxation began in space group R-3 with 20 atoms in the primitive cell, and didn't keep that symmetry."]}, "run_times": {"this_property": ["HSE06 single point (40 atoms, 2×2×2 k-mesh, spin-polarised): 45 s on 32 vCPUs (AMD EPYC)."]}}